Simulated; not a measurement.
{"material": "amorphous Hf₆₆Si₂₅Al₉ oxide", "family": "amorphous high-κ oxides", "design": {"base": "Hf", "second": "Si", "second_percent": 25, "third": "Al", "third_percent": 9, "fourth": null, "fourth_percent": 0, "nitrogen": 0}, "nominal_atomic_percent": {"Al": 3.05, "Hf": 22.34, "O": 66.16, "Si": 8.46}, "method": "One cell of this glass, which learned potentials quenched from the melt and DFT then relaxed. One cell's values scatter about the glass's. Springs kept the hot anions from pairing. So fast a quench leaves more disorder than a real glass has, and the composition may really crystallise or unmix. VASP then calculated the cells in r²SCAN+rVV10 at one k-point, without spin. A learned potential proposes how the ions follow a strain or a field, and directions in which it slides are pinned. That can leave one cell's modulus a fifth too high. The moduli are Voigt's averages, an upper bound. Neighbours are counted within 1.32 times the cation's usual distance to its three nearest anions, and their means are over the cations. The mean bond length averages each kind of bond's median. The formation energy is from the elements' crystals and molecules, with no correction. The electrons' responses are plain r²SCAN's. The spectrum is of independent electrons on a finer mesh, with the empty bands raised by HSE06's shift. Tauc's line is fitted where α is 30,000 to 200,000 per cm, and no gap is given where it ends well below the cells' lowest transitions. The index is at 633 nm, from ε∞ in a finite field, with that spectrum's dispersion.", "check_against_measurements": {"summary": "Against measurements on dense films and bulk glasses of oxides and oxynitrides, this method's mean error, and its root-mean-square error in a change, were: density 1% low and 5% (45 cases); Young's modulus 18% low and 21% (29 cases); index 1% high and 3% (34 cases); dielectric constant κ 3% low and 37% (76 cases); Tauc gap 13% low and 23% (31 cases, and 1 with no value). Over amorphous materials of all sorts, they were 1% high and 2% for 50 bond lengths, and 1% high and 13% for 53 coordination numbers. No formation energy or thermal conductivity was compared.", "properties": {"density": {"bar": "met", "least_change_taken_as_resolved": "12%"}, "Young's modulus": {"bar": "missed, with an error in a change of 21% (23% among films), against a bar of 11% and 64% for predicting no change", "least_change_taken_as_resolved": "26%"}, "refractive index": {"bar": "missed, with an error in a change of 4.1% among films, against a bar of 3.5% and 19% for predicting no change", "least_change_taken_as_resolved": "7%"}, "dielectric constant κ": {"bar": "missed, with an error in a change of 37% (45% among films), against a bar of 15% and 90% for predicting no change", "least_change_taken_as_resolved": "57%"}, "Tauc gap": {"bar": "missed, with an error in a change of 23%, against a bar of 9% and 39% for predicting no change", "least_change_taken_as_resolved": "26%"}, "mean bond length": {"bar": "missed, with an error in a change of 2.7% among films, against a bar of 2% and 22% for predicting no change", "least_change_taken_as_resolved": "4%"}, "mean coordination number": {"bar": "missed, with an error in a change of 13% (15% among films), against a bar of 10% and 69% for predicting no change", "least_change_taken_as_resolved": "17%"}}}, "atoms_in_the_cell": {"Al": 4, "Hf": 22, "O": 66, "Si": 8}, "density_g_per_cm3": 7.711, "youngs_modulus_gpa": 157.271, "mean_coordination": 5.735, "mean_bond_length_angstrom": 2.019, "formation_energy_ev_per_atom": -3.492, "static_dielectric_constant": 15.932, "refractive_index": 1.982, "tauc_gap_ev": 5.773, "bulk_modulus_gpa": 142.839, "shear_modulus_gpa": 59.731, "electronic_dielectric_constant": 3.83, "hse06_gap_between_levels_at_gamma_ev": 5.896, "failures": [], "structure_from_the_learned_potential": {"cubic_cell_side_angstrom": 10.486, "positions_angstrom": {"Al": [[6.744, 0.095, 4.151], [6.617, 1.844, 0.701], [9.774, 7.893, 2.955], [7.029, 7.935, 3.987]], "Hf": [[4.824, 9.124, 2.261], [7.674, 9.217, 0.665], [5.958, 5.038, 6.708], [1.734, 3.036, 3.134], [3.209, 3.438, 0.343], [1.373, 5.775, 5.64], [0.873, 1.704, 8.787], [5.806, 6.364, 10.244], [5.068, 8.579, 6.637], [4.565, 0.504, 9.494], [2.866, 3.073, 6.776], [4.376, 5.668, 2.741], [1.754, 10.313, 0.771], [4.933, 2.436, 3.89], [0.005, 5.285, 8.557], [9.788, 0.689, 2.821], [2.049, 0.008, 4.811], [2.325, 8.92, 8.259], [9.717, 1.343, 5.88], [1.885, 6.506, 0.753], [9.435, 2.755, 0.571], [9.962, 8.475, 6.179]], "O": [[8.624, 10.045, 6.704], [4.865, 3.228, 5.917], [1.246, 10.371, 2.698], [8.762, 7.982, 4.455], [0.15, 0.91, 0.037], [10.299, 6.661, 7.067], [6.111, 1.281, 5.368], [10.351, 6.305, 10.458], [0.959, 7.472, 2.481], [9.426, 9.303, 1.903], [10.348, 2.639, 2.28], [2.297, 1.979, 1.324], [9.319, 1.871, 7.917], [8.781, 6.718, 2.204], [4.923, 2.393, 0.011], [4.385, 9.341, 8.456], [7.846, 7.091, 10.367], [3.166, 9.07, 3.734], [6.822, 2.999, 7.356], [3.855, 4.748, 7.57], [8.605, 4.559, 0.745], [2.397, 0.319, 9.245], [2.042, 5.539, 9.407], [1.319, 1.563, 6.767], [2.443, 6.998, 7.278], [9.04, 3.165, 5.603], [8.75, 4.452, 8.236], [7.665, 2.543, 9.828], [3.76, 10.146, 0.854], [6.218, 0.183, 0.237], [3.304, 7.418, 2.028], [2.216, 3.979, 4.979], [5.298, 0.547, 3.122], [5.081, 6.718, 6.186], [2.547, 2.864, 8.969], [1.728, 4.695, 1.699], [6.272, 5.402, 8.607], [8.336, 9.762, 9.364], [5.786, 8.204, 0.695], [8.302, 1.17, 1.389], [6.275, 5.358, 1.592], [1.14, 7.81, 4.901], [6.255, 9.134, 5.104], [0.571, 1.738, 4.331], [6.442, 0.582, 7.891], [6.963, 9.282, 2.746], [1.764, 8.433, 10.268], [3.781, 3.596, 2.64], [4.302, 1.624, 7.618], [3.122, 9.581, 6.316], [5.541, 7.246, 3.346], [1.211, 4.408, 7.202], [8.284, 4.314, 3.374], [0.064, 10.05, 5.027], [0.564, 9.38, 7.608], [4.185, 6.968, 9.131], [0.185, 3.428, 9.658], [3.122, 1.667, 4.385], [10.229, 5.333, 4.652], [6.451, 2.783, 2.24], [4.007, 5.402, 0.662], [2.879, 6.274, 4.151], [8.396, 0.777, 4.242], [7.66, 5.422, 5.692], [5.753, 4.5, 3.892], [6.788, 8.466, 7.681]], "Si": [[3.2, 6.006, 8.328], [8.807, 4.593, 4.895], [5.742, 1.832, 6.853], [6.867, 4.303, 2.672], [2.26, 7.683, 3.536], [8.149, 2.975, 8.327], [8.883, 6.14, 0.72], [7.581, 9.842, 7.953]]}}, "structure_relaxed_by_dft": {"cubic_cell_side_angstrom": 10.461, "positions_angstrom": {"Al": [[6.733, 0.093, 4.139], [6.586, 1.838, 0.694], [9.762, 7.858, 2.966], [7.016, 7.9, 3.99]], "Hf": [[4.822, 9.104, 2.252], [7.673, 9.222, 0.678], [5.933, 5.013, 6.681], [1.725, 3.038, 3.119], [3.179, 3.449, 0.329], [1.387, 5.768, 5.63], [0.862, 1.675, 8.756], [5.797, 6.364, 10.211], [5.056, 8.562, 6.626], [4.528, 0.519, 9.484], [2.854, 3.05, 6.74], [4.361, 5.647, 2.737], [1.73, 10.273, 0.777], [4.925, 2.429, 3.873], [0.01, 5.263, 8.539], [9.774, 0.674, 2.834], [2.034, 0.019, 4.811], [2.325, 8.898, 8.239], [9.682, 1.349, 5.863], [1.893, 6.503, 0.743], [9.405, 2.719, 0.567], [9.938, 8.462, 6.166]], "O": [[8.592, 10.017, 6.681], [4.857, 3.212, 5.89], [1.277, 10.36, 2.713], [8.746, 7.952, 4.457], [0.137, 0.9, 0.042], [10.279, 6.659, 7.065], [6.085, 1.264, 5.349], [10.335, 6.273, 10.44], [0.968, 7.451, 2.478], [9.446, 9.274, 1.907], [10.319, 2.623, 2.275], [2.282, 1.977, 1.308], [9.286, 1.862, 7.899], [8.748, 6.712, 2.198], [4.901, 2.399, 0.008], [4.365, 9.322, 8.45], [7.839, 7.072, 10.325], [3.183, 9.056, 3.74], [6.798, 2.992, 7.331], [3.846, 4.727, 7.532], [8.579, 4.534, 0.76], [2.38, 0.307, 9.236], [2.051, 5.479, 9.395], [1.32, 1.543, 6.737], [2.416, 6.969, 7.269], [9.023, 3.178, 5.604], [8.723, 4.45, 8.217], [7.63, 2.539, 9.806], [3.732, 10.115, 0.856], [6.184, 0.175, 0.247], [3.301, 7.408, 2.028], [2.214, 3.977, 4.957], [5.291, 0.547, 3.103], [5.062, 6.701, 6.171], [2.536, 2.829, 8.94], [1.735, 4.69, 1.705], [6.244, 5.378, 8.58], [8.333, 9.758, 9.349], [5.785, 8.194, 0.689], [8.272, 1.12, 1.38], [6.256, 5.344, 1.57], [1.146, 7.81, 4.895], [6.247, 9.107, 5.098], [0.566, 1.746, 4.327], [6.419, 0.581, 7.873], [6.965, 9.26, 2.751], [1.748, 8.399, 10.235], [3.774, 3.578, 2.617], [4.277, 1.61, 7.586], [3.119, 9.543, 6.306], [5.538, 7.222, 3.328], [1.21, 4.39, 7.177], [8.277, 4.302, 3.363], [0.037, 10.032, 4.976], [0.571, 9.411, 7.571], [4.158, 6.959, 9.111], [0.179, 3.405, 9.627], [3.116, 1.67, 4.389], [10.211, 5.346, 4.631], [6.447, 2.773, 2.224], [3.996, 5.409, 0.66], [2.883, 6.266, 4.149], [8.363, 0.806, 4.235], [7.637, 5.437, 5.667], [5.747, 4.487, 3.877], [6.763, 8.442, 7.692]], "Si": [[3.193, 5.976, 8.306], [8.79, 4.601, 4.882], [5.721, 1.821, 6.832], [6.867, 4.295, 2.646], [2.268, 7.679, 3.533], [8.119, 2.974, 8.308], [8.86, 6.119, 0.716], [7.562, 9.822, 7.944]]}}, "run_times": ["melt and quench on the learned potential PET-MAD-S 1.6, 6 runs (98 to 101 atoms): 4,158 to 5,139 s each on 4 vCPUs (Intel Xeon).", "r²SCAN+rVV10 relaxation in VASP, 6 runs (98 to 101 atoms): 270 to 1,483 s each on 16 vCPUs (AMD EPYC, Intel Xeon).", "r²SCAN response to a field in VASP, 4 runs (100 to 101 atoms): 745 to 1,637 s each on 16 vCPUs (AMD EPYC, Intel Xeon).", "r²SCAN+rVV10 force constants in VASP, 4 runs (100 to 101 atoms): 518 to 784 s each on 16 vCPUs (AMD EPYC, Intel Xeon).", "r²SCAN+rVV10 elastic constants in VASP, 6 runs (98 to 101 atoms): 739 to 1,268 s each on 16 vCPUs (AMD EPYC, Intel Xeon).", "HSE06 levels in VASP, 4 runs (100 to 101 atoms): 141 to 313 s each on 16 vCPUs (AMD EPYC, Intel Xeon).", "r²SCAN optical spectrum in VASP, 4 runs (100 to 101 atoms): 512 to 1,023 s each on 16 vCPUs (AMD EPYC, Intel Xeon)."]}